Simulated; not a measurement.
{"formula": "ScTiSbO6", "space_group": "P-31c", "property": "effective masses", "method": {"name": "r²SCAN without spin–orbit coupling or phonons, as the bare bands' conductivity masses, averaged over each edge's carriers at 300 K", "program": "The DFT code and BoltzTraP2 26.3.1", "known_error": "We have no test on bands as narrow as its holes', whose masses depend strongly on the functional, and whose real carriers often hop as small polarons, while in our tests the electrons' masses of 12 semiconductors were 8% off HSE06's."}, "notes": ["A carrier's mass is the harmonic mean over directions.", "The distance to the next band is the least at one k-point, among the states within 0.1 eV of the edge.", "Coordinates of k are in the reciprocal axes of the conventional cell.", "The remaining notes are on the crystal's structure and ground state.", "In a wide-gap oxide of Ti, V, Nb, Ta, Mo or W, the gap in r²SCAN is typically 0 to 15% below the measured edge of absorption, by our tests."], "caution": "Some of these results are doubtful; see the notes after them.", "values": {"electron_mass_mₑ": 1.8, "electron_masses_by_direction_mₑ": {"in the ab plane": 1.4, "along c": 3.5}, "electron_density_of_states_mass_mₑ": 3.8, "effective_density_of_conduction_states_at_300_K_per_cm3": 1.9e+20, "conduction_bottom_at": "M", "distance_to_the_next_conduction_band_eV": 0.07, "hole_mass_mₑ": 3.5, "hole_masses_by_direction_mₑ": {"in the ab plane": 8.3, "along c": 1.6}, "hole_density_of_states_mass_mₑ": 11, "effective_density_of_valence_states_at_300_K_per_cm3": 9.3e+20, "valence_top_at": "near k = (0.17, 0, 0)", "distance_to_the_next_valence_band_eV": 0.0}, "structure": {"cell": {"a": 5.103, "c": 9.12}, "sites": [["Sc", "2b", 0, 0, 0], ["Ti", "2c", "1/3", "2/3", 0.25], ["Sb", "2d", "2/3", "1/3", 0.25], ["O", "12i", 0.0025, 0.3497, 0.1334]], "relaxed_in": "r²SCAN", "starting_structure": "a calculated one from the Alexandria database"}, "ground_state": {"method": "r²SCAN", "program": "dft", "energy_above_hull_meV_per_atom": 58, "magnetic_order": "none"}, "notes_on_the_results": {"notes": ["HSE06 puts the valence top at Γ, so the holes' masses may differ from these."]}, "run_times": {"this_property": ["r²SCAN single point with band energies, 2 runs (18 atoms, 48 k-points): 6 s (bands at 1 k-point) and 15 s (bands at 40 k-points) on 4 vCPUs (AMD EPYC).", "r²SCAN single point with band energies, 4 runs (18 atoms, 48 k-points): from 17 s (bands at 261 k-points) to 28 s (bands at 320 k-points) on 16 vCPUs (AMD EPYC), summing to 85 s.", "BoltzTraP2, band interpolation and Boltzmann transport (18 atoms, 7 bands, 520 irreducible k-points): 9 s on 4 vCPUs (AMD EPYC).", "Together these used 25 vCPU-minutes."]}}